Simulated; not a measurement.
{"formula": "RaCuFeF7", "space_group": "C2", "property": "relaxed structure and formation energy", "method": {"name": "r²SCAN+U (U = 2.5 eV on Fe)", "program": "dft", "known_error": "On oxides and halides with a U in our tests, it missed measured formation enthalpies by 0.03 eV per atom and volumes by 1% on average."}, "notes": ["DFT took every step of the relaxation. No distortion of lower symmetry was looked for, except any that an order of spins or orbitals brings, so the crystal may be unstable against one.", "The values with spin–orbit coupling rest on a further run, with no atom moved and the spins started along c. All the others leave it out.", "The hull is built from a list of measured and predicted phases of these elements, in the same method. Most of those were relaxed by a learned potential and then loosely by DFT, which in a few left the potential's cell as it was.", "The energies of the metals with a U, and of O₂, F₂ and Cl₂, each have a shift that is fitted to measured formation enthalpies.", "In our tests on fluorides of Cr and Co, the method favoured the metal's higher valence by about 0.2 eV per metal atom, which bears on the energy above the hull.", "A label such as Ra1 counts that element's sites, in the structure's order.", "The formation energy is relative to bcc Ra, fcc Cu, Fe's fitted energy and F₂'s fitted energy.", "Nearly all the compounds of Ra from which the hull is built are copies of like elements' compounds, so a missing competing phase is likelier than usual.", "Radium has no stable isotope, so this crystal is radioactive.", "Its gap is called direct or indirect in the zone of the magnetic cell, which is twice as large as the crystal's primitive cell and folds its bands.", "r²SCAN+U can choose the wrong magnetic order, or give one to a crystal that really has none."], "caution": "Some of these results are doubtful; see the notes after them.", "values": {"formation_energy_eV_per_atom": -2.892, "energy_above_hull_meV_per_atom": 0, "band_gap_eV": 1.41, "gap_is_direct": true, "least_direct_gap_eV": 1.41, "density_g_per_cm3": 5.82, "volume_Å3_per_atom": 13.65, "magnetic_order": "antiferromagnetic", "kind_of_order_is_decided_in_this_method": true, "net_moment_μB_per_formula_unit": 0.0, "formation_energy_with_spin_orbit_eV_per_atom": -2.89, "band_gap_with_spin_orbit_eV": 1.4, "dimensions_of_bonding": 3, "is_polar": true, "nearest_neighbours_Å": {"Cu–F": 1.84, "Fe–F": 1.88, "Ra–F": 2.75}, "neighbours": {"Ra1 and Ra2": "12 F at 2.75 to 3.17 Å [RaF₁₂ anticuboctahedron]", "Cu": "6 F at 1.84 to 2.30 Å [CuF₆ octahedron, uneven bonds, angles 74 to 105°]", "Fe": "6 F at 1.88 to 2.01 Å [FeF₆ octahedron, angles 84 to 96°]", "F1": "2 Cu at 1.91 Å (134° apart) and 2 Ra at 3.17 Å", "F2": "2 Fe at 2.00 Å (132° apart) and 2 Ra at 3.11 Å", "F3 and F5": "1 Fe at 1.92 to 1.93 Å, 1 Cu at 2.04 to 2.06 Å (Fe–F–Cu 125 to 128°) and 1 Ra at 2.97 to 3.03 Å", "F4": "1 Fe at 1.88 Å and 2 Ra at 2.75 and 2.78 Å", "F6": "1 Cu at 1.84 Å and 2 Ra at 2.77 and 2.83 Å", "F7 and F8": "1 Fe at 1.94 to 2.01 Å, 1 Cu at 2.08 to 2.30 Å (Fe–F–Cu 98 to 104°) and 2 Ra at 2.93 to 2.97 Å"}, "shortest_distances_of_other_pairs_Å": {"Cu–Fe": 3.22, "Cu–Cu": 3.52, "Fe–Fe": 3.66, "Ra–Cu": 3.81, "Ra–Fe": 3.83}, "lowest_mixture_of_other_formulas": [{"formula": "RaFeF5", "space_group": "P2_12_12_1", "share_of_atoms": 0.7, "formation_energy_eV_per_atom": -3.333, "structure_is_by_analogy": true}, {"formula": "CuF2", "space_group": "P2_1/c", "share_of_atoms": 0.3, "formation_energy_eV_per_atom": -1.847, "structure_is_from": "the Materials Project"}], "energy_above_that_mixture_meV_per_atom": -4}, "structure": {"cell": {"a": 10.831, "b": 10.112, "c": 5.695, "beta": 118.92}, "sites": [["Ra", "2a", 0, 0, 0], ["Ra", "2b", 0, 0.3733, 0.5], ["Cu", "4c", 0.1841, 0.5859, 0.1297], ["Fe", "4c", 0.1918, 0.7962, 0.644], ["F", "2a", 0, 0.5112, 0], ["F", "2b", 0, 0.8768, 0.5], ["F", "4c", 0.1247, 0.7463, 0.2754], ["F", "4c", 0.1264, 0.2319, 0.2547], ["F", "4c", 0.1332, 0.6367, 0.7465], ["F", "4c", 0.135, 0.1425, 0.7603], ["F", "4c", 0.2448, 0.8903, 0.9758], ["F", "4c", 0.2491, 0.9643, 0.5353]], "relaxed_in": "r²SCAN+U (U = 2.5 eV on Fe)", "before_relaxation": {"source": "a guess, made by putting other elements into another crystal's structure, with its cell estimated from like compounds, by learned potentials and a fit to DFT's volumes", "space_group": "C2", "cell": {"a": 10.71, "b": 9.994, "c": 5.681, "beta": 118.47}, "sites": [["Ra", "2a", 0, 0, 0], ["Ra", "2b", 0, 0.3722, 0.5], ["Cu", "4c", 0.1849, 0.5835, 0.1302], ["Fe", "4c", 0.1919, 0.794, 0.6391], ["F", "2a", 0, 0.502, 0], ["F", "2b", 0, 0.8823, 0.5], ["F", "4c", 0.1196, 0.7446, 0.2646], ["F", "4c", 0.1233, 0.2284, 0.2593], ["F", "4c", 0.131, 0.6319, 0.7377], ["F", "4c", 0.1318, 0.145, 0.7617], ["F", "4c", 0.244, 0.8916, 0.973], ["F", "4c", 0.2496, 0.9627, 0.5218]]}}, "notes_on_the_results": {"notes": ["Through its 12 F, Ra1 shares faces with 2 Fe, edges with 4 Ra, 2 Cu and 2 Fe, and corners with 2 Ra, 4 Cu and 2 Fe. Through its 12 F, Ra2 shares faces with 2 Cu, edges with 4 Ra, 2 Cu and 2 Fe, and corners with 2 Ra, 2 Cu and 4 Fe. Through its 6 F, Cu shares a face with 1 Ra, edges with 2 Ra and 1 Fe, and corners with 3 Ra, 1 Cu (Cu–F–Cu 134°) and 2 Fe. Through its 6 F, Fe shares a face with 1 Ra, edges with 2 Ra and 1 Cu, and corners with 3 Ra, 2 Cu and 1 Fe (Fe–F–Fe 132°).", "Another structure of this formula, one built by analogy with a form of BaCuFeF₇, in space group Cc, lies 13 meV per atom above the crystal.", "The relaxed crystal is itself among the listed phases, one built by analogy with a form of BaCuFeF₇.", "Occupations of the d shells' natural orbitals, out of 1 for each spin, with U = 2.5 eV on Fe: Fe, majority 0.99 × 5 and minority 0.21, 0.20, 0.09, 0.08 × 2.", "The crystal has moments on Cu, which has no U, and in our tests on such compounds the gap in r²SCAN+U was typically a third of HSE06's."]}, "run_times": {"relaxation_and_ground_state": ["r²SCAN+U single point, 8 runs (20 atoms): from 31 s (36 k-points, light settings) to 8.4 min (36 k-points, spin-polarised) on 4 vCPUs (Intel Xeon), summing to 20 min.", "r²SCAN+U single point, 18 runs (spin-polarised): from 20 s (20 atoms, 36 k-points, light settings) to 3.1 min (40 atoms, 72 k-points) on 16 vCPUs, summing to 18 min.", "r²SCAN+U relaxation, 2 runs (spin-polarised): 3.5 min (20 atoms, 36 k-points, 13 steps) and 8.8 min (40 atoms, 20 k-points, 8 steps) on 16 vCPUs (Intel Xeon).", "r²SCAN+U single point with band energies, 3 runs (40 atoms, spin-polarised): from 91 s (12 k-points, bands at 14 k-points) to 9.1 min (72 k-points, bands at 75 k-points) on 16 vCPUs (Intel Xeon), summing to 16 min.", "r²SCAN+U+SOC single point with band energies (40 atoms, 12 k-points, bands at 14 k-points): 16 min on 16 vCPUs (Intel Xeon).", "Together these used 18 vCPU-hours."]}}